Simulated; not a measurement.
{"formula": "Zr5Hg3", "space_group": "P4/mmm", "property": "relaxed structure and formation energy", "method": {"name": "r²SCAN", "program": "our DFT code", "known_error": "On alloys and other crystals with few anions or none in our tests, it missed measured formation enthalpies by 0.05 eV per atom and volumes by 1.5% on average. Its competing phases and elements may have used any of our builds. Put on one zero, their energies agreed within 0.13 meV per atom in nine of ten, but about one magnetic run in fifty ended in another state."}, "notes": ["The values with spin–orbit coupling rest on a further run, with no atom moved and the spins started along c. All the others leave it out. In our tests on six compounds, our DFT code and VASP differed by 0.01 eV per atom on average in the coupling's effect on the formation energy.", "The hull is built from a list of measured and predicted phases of these elements, in the same method. Most of those were relaxed by a learned potential and then loosely by DFT, which in a few left the potential's cell as it was.", "In our tests the cohesive energies of 22 transition metals missed by 0.4 eV per atom on average, and a compound carries its elements' errors in proportion.", "The states at the Fermi level are averaged over about 0.1 eV.", "A label such as Zr1 counts that element's sites, in the structure's order.", "Our list of phases has no other structure of this formula, so none was compared."], "caution": "Some of these results are doubtful; see the notes after them.", "values": {"formation_energy_eV_per_atom": -0.211, "energy_above_hull_meV_per_atom": 20, "cohesive_energy_eV_per_atom": 3.94, "band_gap_eV": 0.0, "states_at_fermi_level_per_eV_per_atom": 0.89, "unenhanced_sommerfeld_coefficient_mJ_per_K2_per_mol_of_atoms": 2.09, "density_g_per_cm3": 10.01, "volume_Å3_per_atom": 21.94, "magnetic_order": "ferromagnetic", "kind_of_order_is_decided_in_this_method": false, "net_moment_μB_per_formula_unit": 0.37, "formation_energy_with_spin_orbit_eV_per_atom": -0.265, "band_gap_with_spin_orbit_eV": 0.0, "dimensions_of_bonding": 3, "is_polar": false, "nearest_neighbours_Å": {"Zr–Hg": 3.07}, "neighbours": {"Zr1": "8 Hg at 3.07 Å and 4 Zr at 3.19 Å [cuboctahedron]", "Zr2": "4 Hg at 3.12 Å and 8 Zr (4 at 3.17 and 4 at 3.19 Å) [cuboctahedron]", "Zr3": "4 Hg at 3.12 Å and 8 Zr (4 at 3.17 and 4 at 3.19 Å) [cuboctahedron]", "Hg1": "8 Zr at 3.12 Å and 4 Hg at 3.19 Å [cuboctahedron]", "Hg2": "8 Zr (4 at 3.07 and 4 at 3.12 Å) and 4 Hg at 3.19 Å [cuboctahedron]"}, "lowest_mixture_of_other_formulas": [{"formula": "Zr3Hg", "space_group": "Pm-3n", "share_of_atoms": 0.5, "formation_energy_eV_per_atom": -0.217, "structure_is_from": "the Materials Project"}, {"formula": "ZrHg", "space_group": "P4/mmm", "share_of_atoms": 0.5, "formation_energy_eV_per_atom": -0.245, "structure_is_from": "the Materials Project"}], "energy_above_that_mixture_meV_per_atom": 20}, "structure": {"cell": {"a": 3.185, "c": 17.297}, "sites": [["Zr", "1a", 0, 0, 0], ["Zr", "2g", 0, 0, 0.2457], ["Zr", "2h", 0.5, 0.5, 0.3751], ["Hg", "1b", 0, 0, 0.5], ["Hg", "2h", 0.5, 0.5, 0.1208]], "relaxed_in": "r²SCAN", "before_relaxation": {"source": "a calculated one from the Alexandria database", "space_group": "P4/mmm", "cell": {"a": 3.172, "c": 17.646}, "sites": [["Zr", "1a", 0, 0, 0], ["Zr", "2g", 0, 0, 0.2465], ["Zr", "2h", 0.5, 0.5, 0.3738], ["Hg", "1b", 0, 0, 0.5], ["Hg", "2h", 0.5, 0.5, 0.1207]]}}, "notes_on_the_results": {"notes": ["DFT reaches this structure both by itself and after a learned potential has taken the relaxation's first steps. No distortion of lower symmetry was looked for, except any that an order of spins or orbitals brings, so the crystal may be unstable against one.", "The formation energy is relative to ω-Zr (lower in r²SCAN than its usual form) and solid Hg.", "The magnetic order is undecided, since the lowest states are too close to rank with confidence. DFT often gives a metal weak moments that the real one lacks, so this one's may not be real.", "Its states at the Fermi level have no value with spin–orbit coupling, since the ground state and the further runs with it and without it don't all have the same net moment, which may or may not be the coupling's doing.", "The moments vanish in a run with spin–orbit coupling, so the magnetic order that is given may exist only without it."]}, "run_times": {"relaxation_and_ground_state": ["The learned potential PET-MAD, first guess at the structure, which DFT may not use (8 atoms): 29 s on 4 vCPUs (AMD EPYC).", "Our DFT code, r²SCAN single point, 14 runs: from 6 s (8 atoms, 50 k-points, spin-polarised) to 4.2 min (16 atoms, 242 k-points, spin-polarised) on 4 vCPUs, summing to 12 min.", "Our DFT code, r²SCAN relaxation, 4 runs (8 atoms, spin-polarised): from 40 s (256 k-points, 2 steps) to 2.3 min (256 k-points, 13 steps) on 4 vCPUs, summing to 4.8 min.", "Our DFT code, r²SCAN single point with band energies (8 atoms, 484 k-points, bands at 151 k-points, spin-polarised): 60 s on 4 vCPUs (Intel Xeon 6975P-C).", "Our DFT code, r²SCAN single point with density of states, 2 runs (8 atoms, 98 k-points, 784-point k-mesh for the density of states, spin-polarised): 36 to 51 s each on 4 vCPUs (Intel Xeon).", "Our DFT code, r²SCAN+SOC single point with density of states (8 atoms, 98 k-points, 784-point k-mesh for the density of states): 94 s on 4 vCPUs (Intel Xeon 6975P-C).", "Together these used 85 vCPU-minutes."]}}